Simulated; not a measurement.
{"property": "formation energy and charge levels of a defect in a 2D semiconductor or insulator", "host": "monolayer HfS₂ (1T)", "formula": "HfS2", "defect": "the atoms of N₂ on a site of S", "symbol": "N₂_S", "series": ["Groups on a site of S, in monolayer HfS₂, with what is put in changing", "Monolayers with N₂ on the site of an anion, with the host changing"], "method": "Plane-wave PAW DFT in our DFT code, on a free-standing monolayer that repeats only in its plane, with no symmetry and no vibrations. r²SCAN+rVV10 made 79 rough relaxations in a cell of 36 sites at one k-point, from different sites, remade bonds, random moves and net spins, and from the lowest neutral shapes among 120 relaxations in a learned potential. The search had no starts from the learned potential PET-MAD. In 3,051 other cases its starts gave a neutral form over 0.1 eV (4% of a typical gap) below the other first starts' in 1.0%, and such a form of another defect in 2.4%. That test covered only neutral states. r²SCAN+rVV10 relaxed the lowest few at each charge in the main cell of 108 sites at Γ, and HSE06, which has no dispersion here, relaxed the lowest few of those, and each charge's shape at the next. r²SCAN+rVV10 also tried HSE06's lowest. rev-vdW-DF2 relaxed only r²SCAN+rVV10's lowest, or failing that HSE06's. Each of these three functionals has its own lattice, which is held. Forces were brought under 0.025 eV/Å. The charges from −2 to +2 were tried. The screened hybrid is a single point on HSE06's structure. It is r²SCAN with a share of exact exchange that follows the sheet's calculated screening, from 10% at short range to 100% at long range. Spin–orbit coupling is only in the values that name it, which are single points with any moment along the normal. Each listed charge's lowest state in the main cell was tested by our DFT code's search for lower electronic states. A charged cell is corrected to a lone defect by our own form of the dielectric-slab correction (after Komsa and others, Phys. Rev. X 4, 031044), with r²SCAN+rVV10's static polarisabilities and the far atoms' potentials.", "lab_check_and_known_error": "This kind missed its lab check for levels, sites and ionisation energies, and passed it for the type of doping. The levels were measured by tunnelling in Mo and W dichalcogenides on substrates, while these sheets are free, and are themselves uncertain by 0.1 to 0.35 eV. With spin–orbit shifts added, HSE06's one-electron levels missed 21 measured depths by 0.30 eV on average (14% of the gap, against a mark of 10%), mostly by being shallower, and ordered 87% of clearly different pairs rightly. Its charge transition levels missed 12 by 0.29 eV (15%), the screened hybrid's by 0.27 (14%), and both ordered only 55% rightly. HSE06 had the measured type of doping in 24 of 26 cases, and the site, shape or spin in 10 of 14, some of them measured on thicker crystals, and two hosts' ionisation energies missed by 3% on average. Before doubtful measurements were set aside those were 25 of 29, 10 of 15 and, for three hosts, 6%. No formation energy was checked against a measurement. In r²SCAN+rVV10, and mostly in Mo and W dichalcogenides, a cell about twice as large moved formation energies and levels by 0.02 eV on average (under 1% of the mean energy or gap), though a shallow carrier's can move by 0.2. In that functional VASP repeated 49 formation energies to 0.02 eV on average (0.7% of their mean size), and 99 levels to under 0.01 eV (0.3% of the gap). In 59 cases from across this kind, a search with three times the starts found an HSE06 state that was over 0.1 eV lower (4% of a typical gap) at 10 of 195 charges, by up to 0.85 eV, though at none in a Mo or W dichalcogenide.", "definitions": "A defect counts as named while its guests stay near their sites and no other atom leaves its own by most of a bond. Other defects of the same atoms, such as swaps, weren't searched in full. Charge transition levels are thermodynamic, between the lowest shapes and spins found at each charge, and include the weakly screened energy of charging a sheet in vacuum. Of the band gaps, only the screened hybrid's and G₀W₀'s have that energy too, so a level just beyond another method's edge (a negative depth) can be inside a free sheet's gap. The screened hybrid's depths can be a few tenths of an eV too large, as its gap is mostly wider than G₀W₀'s and lacks spin–orbit coupling. A substrate or a dielectric would narrow the gap, and make donors and acceptors shallower. A carrier spreads over the cell if its mean weight on the outer half of the atoms is over 60% of that on all. A charge that is only such a carrier isn't counted, and a method that doesn't hold a charge has no value for its levels. A defect that is positive at mid-gap acts as a donor, and one that is negative as an acceptor, while a neutral one may still be a deep trap. There two charges are given where a level lies within 0.1 eV, and a neutral defect's spread carrier counts as given up. The screening length is 2π times the in-plane polarisability. One-electron levels are Kohn–Sham eigenvalues above that method's valence band, aligned by the far atoms with no charge correction. They're among the ten bands on either side of the last filled one, less those that spread over the cell. Without spin or spin–orbit coupling each holds two electrons. HSE06's solid reservoirs have r²SCAN+rVV10's cells, which are scaled to its own minimum unless they hold layers, chains or molecules. In a limit that is rich in one of the host's elements, the monolayer sets the other's, and no further compound is considered. A method in which the monolayer is unstable against its elements has no such limits. Heights count from the bent sheet, and nearest atoms are in Å from the defect's middle, with z along the normal. Moments are Hirshfeld's. A small v is a vacancy.", "notes": ["N₂_S(0) is counted, in r²SCAN+rVV10 and the runs that start from it, with a net spin of 2 μB and another shape. There: One N lies 0.12 Å outwards and 0.73 Å sideways from a site of S, with 1 N at 1.23 Å and 2 Hf at 2.36 Å. From it, that site's other neighbours are 1 Hf at 3.34 Å. One N lies 0.46 Å inwards and 0.35 Å sideways from a site of S, with 1 N at 1.23 Å and 3 Hf at 2.11 and 2.44 (×2) Å."], "host_values": {"lattice_constants_Å": {"HSE06": [3.649], "r²SCAN+rVV10": [3.633], "rev-vdW-DF2": [3.629]}, "bonds_in_HSE06_Å": {"Hf–S": [2.55]}, "band_gap_eV": {"HSE06": 2.18, "screened hybrid": 3.05, "r²SCAN+rVV10": 1.63, "rev-vdW-DF2": 1.22, "r²SCAN+rVV10 with spin–orbit coupling": 1.56, "G₀W₀ from r²SCAN, on HSE06's structure": 3.04}, "valence_band_from_the_vacuum_eV": {"HSE06": -7.06, "screened hybrid": -7.5, "r²SCAN+rVV10": -6.71, "rev-vdW-DF2": -6.52, "r²SCAN+rVV10 with spin–orbit coupling": -6.64}, "static_screening_length_in_r²SCAN+rVV10_Å": 101.8, "carriers_trapped_by_the_perfect_sheet": {"about": "In the same cells and methods, the sheet with no defect was searched for a pair of holes or of electrons that traps itself, from joined atoms and broken bonds, and in HSE06 for a single carrier, from a few distortions. A positive depth means that they are lower trapped than in the band, and a negative one that the state is metastable. No barrier to trapping was calculated, and none of this was checked against a measurement.", "states": [{"carriers": "two holes", "structure_in_HSE06": "Of the host's atoms, these have drawn together: S–S from 3.65 to 2.09 Å. Of the host's atoms, these have drawn apart: Hf–S from 2.55 to 3.66 Å (×2). The sheet bends by 0.2 Å across the cell.", "transition": "(+2/0)", "above_the_valence_band_eV": {"HSE06": -0.27, "screened hybrid": 0.06, "r²SCAN+rVV10": -0.7}}]}, "formation_energy_eV_per_formula_unit": {"HSE06": -5.32, "r²SCAN+rVV10": -5.21, "rev-vdW-DF2": -4.72}}, "formation_energy_when_neutral_eV": {"caution": "Some of these results are doubtful; see the notes after them.", "from N₂ gas and α-S": {"HSE06": 3.3, "r²SCAN+rVV10": 2.87, "rev-vdW-DF2": 2.74}, "on the two limits": "They are lower bounds, since a guest's own compounds with the host's elements may form first, which can raise them by several eV.", "Hf-rich, with N from N₂ gas": {"HSE06": 0.64, "r²SCAN+rVV10": 0.26, "rev-vdW-DF2": 0.38}, "S-rich, with N from N₂ gas": {"HSE06": 3.3, "r²SCAN+rVV10": 2.87, "rev-vdW-DF2": 2.74}, "notes_on_the_results": {"caution": ["At the charge 0, r²SCAN+rVV10 has another shape or spin than HSE06, and rev-vdW-DF2 starts from that."]}}, "charge_with_the_Fermi_level_at_mid_gap": {"HSE06": "+2", "screened hybrid": "+2 or -1", "r²SCAN+rVV10": "+2 or -1", "rev-vdW-DF2": "+2 or -1"}, "charges_stable_within_the_gap": {"HSE06": [2, -1, -2], "screened hybrid": [2, -1, -2]}, "charge_transition_levels": [{"transition": "(+2/+1)", "from_the_vacuum_eV": {"HSE06": -5.43, "screened hybrid": -5.65, "r²SCAN+rVV10": -5.71, "rev-vdW-DF2": -5.74, "r²SCAN+rVV10 with spin–orbit coupling": -5.71}, "above_the_valence_band_eV": {"HSE06": 1.63, "screened hybrid": 1.84, "r²SCAN+rVV10": 1.0, "rev-vdW-DF2": 0.78, "r²SCAN+rVV10 with spin–orbit coupling": 0.94}, "below_the_conduction_band_eV": {"HSE06": 0.56, "screened hybrid": 1.21, "r²SCAN+rVV10": 0.63, "rev-vdW-DF2": 0.44, "r²SCAN+rVV10 with spin–orbit coupling": 0.63}, "notes_on_the_results": {"caution": ["In HSE06 the charge +1 is never the lowest (negative U)."]}}, {"transition": "(+1/0)", "from_the_vacuum_eV": {"HSE06": -5.86, "screened hybrid": -5.92, "r²SCAN+rVV10": -5.94, "rev-vdW-DF2": -5.92, "r²SCAN+rVV10 with spin–orbit coupling": -5.93}, "above_the_valence_band_eV": {"HSE06": 1.2, "screened hybrid": 1.58, "r²SCAN+rVV10": 0.77, "rev-vdW-DF2": 0.6, "r²SCAN+rVV10 with spin–orbit coupling": 0.71}, "below_the_conduction_band_eV": {"HSE06": 0.98, "screened hybrid": 1.48, "r²SCAN+rVV10": 0.86, "rev-vdW-DF2": 0.62, "r²SCAN+rVV10 with spin–orbit coupling": 0.85}, "notes_on_the_results": {"caution": ["At the charge 0, r²SCAN+rVV10 has another shape or spin than HSE06, and rev-vdW-DF2 starts from that. In HSE06 the charge +1 is never the lowest (negative U)."]}}, {"transition": "(0/-1)", "from_the_vacuum_eV": {"HSE06": -5.97, "screened hybrid": -6.06, "r²SCAN+rVV10": -5.98, "rev-vdW-DF2": -6.05, "r²SCAN+rVV10 with spin–orbit coupling": -5.98}, "above_the_valence_band_eV": {"HSE06": 1.09, "screened hybrid": 1.43, "r²SCAN+rVV10": 0.73, "rev-vdW-DF2": 0.47, "r²SCAN+rVV10 with spin–orbit coupling": 0.66}, "below_the_conduction_band_eV": {"HSE06": 1.09, "screened hybrid": 1.62, "r²SCAN+rVV10": 0.9, "rev-vdW-DF2": 0.75, "r²SCAN+rVV10 with spin–orbit coupling": 0.9}, "notes_on_the_results": {"caution": ["At the charge 0, r²SCAN+rVV10 has another shape or spin than HSE06, and rev-vdW-DF2 starts from that. In HSE06 the charge 0 is never the lowest (negative U)."]}}, {"transition": "(-1/-2)", "from_the_vacuum_eV": {"HSE06": -5.25, "screened hybrid": -5.29, "r²SCAN+rVV10": -5.28, "rev-vdW-DF2": -5.43, "r²SCAN+rVV10 with spin–orbit coupling": -5.28}, "above_the_valence_band_eV": {"HSE06": 1.81, "screened hybrid": 2.21, "r²SCAN+rVV10": 1.43, "rev-vdW-DF2": 1.09, "r²SCAN+rVV10 with spin–orbit coupling": 1.37}, "below_the_conduction_band_eV": {"HSE06": 0.37, "screened hybrid": 0.85, "r²SCAN+rVV10": 0.2, "rev-vdW-DF2": 0.13, "r²SCAN+rVV10 with spin–orbit coupling": 0.2}}, {"transition": "(+2/-1)", "from_the_vacuum_eV": {"HSE06": -5.75, "screened hybrid": -5.88, "r²SCAN+rVV10": -5.88, "rev-vdW-DF2": -5.9, "r²SCAN+rVV10 with spin–orbit coupling": -5.87}, "above_the_valence_band_eV": {"HSE06": 1.3, "screened hybrid": 1.62, "r²SCAN+rVV10": 0.83, "rev-vdW-DF2": 0.62, "r²SCAN+rVV10 with spin–orbit coupling": 0.77}, "below_the_conduction_band_eV": {"HSE06": 0.88, "screened hybrid": 1.44, "r²SCAN+rVV10": 0.79, "rev-vdW-DF2": 0.6, "r²SCAN+rVV10 with spin–orbit coupling": 0.79}}], "agreement_of_the_methods": "HSE06, r²SCAN+rVV10 and rev-vdW-DF2 agree on the sign of the formation energy from the elements, and span 0.56 eV, or 17% of the largest. HSE06, screened hybrid, r²SCAN+rVV10 and rev-vdW-DF2 agree on its charge at mid-gap, though a level lies close to there. From the vacuum, the 4 functionals' (+2/+1) levels span 0.31 eV, or 14% of HSE06's gap. From the vacuum, the 4 functionals' (+1/0) levels span 0.08 eV, or 4% of HSE06's gap. From the vacuum, the 4 functionals' (0/-1) levels span 0.09 eV, or 4% of HSE06's gap. From the vacuum, the 4 functionals' (-1/-2) levels span 0.18 eV, or 8% of HSE06's gap. From the vacuum, the 4 functionals' (+2/-1) levels span 0.15 eV, or 7% of HSE06's gap.", "states": [{"charge": 2, "method": "HSE06", "net_spin_μB": 0, "structure": "One N lies 1.95 Å outwards from a site of S, with 1 N at 1.09 Å. From it, that site's other neighbours are 3 Hf at 4.33 Å. One N lies 0.86 Å outwards from a site of S, with 1 N at 1.09 Å. No covalent bond's length joins the N₂ to the sheet. The sheet bends by 0.2 Å across the cell.", "Bader_charges_e": ["N +0.12", "N -0.14"], "one_electron_levels_in_the_gap_eV": {"HSE06": [], "r²SCAN+rVV10 with spin–orbit coupling": []}, "charge_correction_eV": 1.92, "nearest_atoms": ["N 0.00 0.00 3.22", "N 0.00 0.00 2.13", "Hf 0.00 -2.41 -0.38", "Hf 2.08 1.20 -0.37", "Hf -2.09 1.20 -0.38", "S -3.57 0.05 1.26", "S 1.74 -3.13 1.26", "S 3.57 0.05 1.27", "S -1.74 -3.13 1.26", "S -1.83 3.06 1.26", "S 1.83 3.07 1.26", "S 1.77 -1.03 -1.51", "S -1.77 -1.03 -1.51", "S 0.00 2.03 -1.51"]}, {"charge": 1, "method": "HSE06", "net_spin_μB": 1, "structure": "One N lies 0.55 Å outwards and 0.63 Å sideways from a site of S, with 1 N at 1.15 Å and 1 Hf at 2.44 Å. From it, that site's other neighbours are 2 Hf at 3.43 and 3.49 Å. One N lies 0.15 Å inwards and 0.49 Å sideways from a site of S, with 1 N at 1.15 Å and 2 Hf at 2.29 and 2.51 Å.", "largest_moments_μB": ["N 0.31", "N 0.24", "Hf 0.18", "S 0.07", "Hf 0.07"], "Bader_charges_e": ["N -0.10", "N -0.49"], "one_electron_levels_in_the_gap_eV": {"HSE06": ["0.69: up, filled, 52% on N, 26% on S, 22% on Hf", "2.05: down, empty, 49% on Hf, 35% on S, 15% on N"], "r²SCAN+rVV10 with spin–orbit coupling": ["0.65: filled", "1.38: empty", "1.45: empty", "1.49: empty"]}, "charge_correction_eV": 0.48, "nearest_atoms": ["N 0.11 0.44 1.96", "N -0.11 -0.44 1.25", "Hf -0.27 -2.23 -0.16", "Hf 1.56 1.02 0.09", "Hf -2.44 1.21 -0.30", "S 1.49 3.20 1.46", "S 1.47 -3.16 1.39", "S 1.55 -1.04 -1.47", "S 3.34 -0.06 1.48", "S -2.12 -3.15 1.35", "S -2.10 -1.01 -1.43", "S -0.30 2.01 -1.33", "S -2.22 3.08 1.35", "S -3.93 0.06 1.33"], "next_states_found": [{"higher_by_eV": {"HSE06": 0.13}, "net_spin_μB": 1, "structure": "One N lies 0.21 Å inwards and 0.59 Å sideways from a site of S, with 1 N at 1.16 Å and 2 Hf at 2.36 and 2.48 Å. From it, that site's other neighbours are 1 Hf at 3.22 Å. One N lies 0.21 Å inwards and 0.59 Å sideways from a site of S, with 1 N at 1.16 Å and 2 Hf at 2.36 and 2.47 Å."}]}, {"charge": 0, "method": "HSE06", "net_spin_μB": 0, "structure": "One N lies 0.34 Å inwards and 0.63 Å sideways from a site of S, with 1 N at 1.22 Å and 2 Hf at 2.15 and 2.23 Å. From it, that site's other neighbours are 1 Hf at 3.15 Å. One N lies 0.34 Å inwards and 0.62 Å sideways from a site of S, with 1 N at 1.22 Å and 2 Hf at 2.16 and 2.23 Å.", "Bader_charges_e": ["N -0.59", "N -0.60"], "one_electron_levels_in_the_gap_eV": {"HSE06": ["0.32: filled, 51% on N, 28% on S, 20% on Hf"], "r²SCAN+rVV10 with spin–orbit coupling": ["0.07: filled", "0.26: filled", "0.99: empty", "1.25: empty"]}, "nearest_atoms": ["N -0.30 0.53 1.09", "N 0.30 -0.53 1.09", "Hf 1.64 0.94 0.26", "Hf -0.04 -2.35 -0.14", "Hf -2.06 1.14 -0.14", "S -0.08 2.04 -1.43", "S 1.74 -1.10 -1.44", "S -2.00 3.14 1.39", "S 1.72 -3.30 1.39", "S 1.67 3.17 1.51", "S 3.58 -0.14 1.51", "S -1.87 -1.08 -1.39", "S -1.89 -3.24 1.38", "S -3.75 -0.02 1.38", "Hf -0.12 4.15 -0.03", "Hf 3.54 -2.19 -0.03"], "next_states_found": [{"higher_by_eV": {"HSE06": 0.05}, "net_spin_μB": 2, "structure": "One N lies 0.14 Å outwards and 0.72 Å sideways from a site of S, with 1 N at 1.22 Å and 2 Hf at 2.37 Å. From it, that site's other neighbours are 1 Hf at 3.34 Å. One N lies 0.44 Å inwards and 0.34 Å sideways from a site of S, with 1 N at 1.22 Å and 3 Hf at 2.12 and 2.45 (×2) Å."}, {"higher_by_eV": {"HSE06": 0.06}, "net_spin_μB": 0, "structure": "One N lies 0.47 Å outwards and 0.67 Å sideways from a site of S, with 1 N at 1.19 Å and 1 Hf at 2.23 Å. From it, that site's other neighbours are 2 Hf at 3.31 Å. One N lies 0.23 Å inwards and 0.42 Å sideways from a site of S, with 1 N at 1.19 Å and 2 Hf at 2.12 and 2.27 Å."}]}, {"charge": -1, "method": "HSE06", "net_spin_μB": 1, "structure": "One N lies 0.05 Å outwards and 0.84 Å sideways from a site of S, with 1 N at 1.29 Å and 2 Hf at 2.16 Å. From it, that site's other neighbours are 1 Hf at 3.32 Å. One N lies 0.53 Å inwards and 0.30 Å sideways from a site of S, with 1 N at 1.29 Å and 3 Hf at 2.03 and 2.25 (×2) Å.", "largest_moments_μB": ["N 0.41", "N 0.22", "Hf 0.08", "Hf 0.06", "Hf 0.06"], "Bader_charges_e": ["N -0.62", "N -0.99"], "one_electron_levels_in_the_gap_eV": {"HSE06": ["0.01: down, filled, 66% on S, 20% on N, 14% on Hf", "1.75: down, empty, 40% on N, 35% on Hf, 24% on S"], "r²SCAN+rVV10 with spin–orbit coupling": ["0.02 (×2): filled", "1.01: empty"]}, "charge_correction_eV": 0.47, "nearest_atoms": ["N 0.00 0.57 1.54", "N 0.00 -0.57 0.94", "Hf 0.00 -2.29 -0.16", "Hf -1.72 0.70 0.24", "Hf 1.72 0.70 0.24", "S -1.86 2.98 1.53", "S 1.86 2.98 1.53", "S 0.00 1.81 -1.31", "S -1.90 -1.27 -1.47", "S 1.90 -1.27 -1.47", "S -1.78 -3.44 1.36", "S 1.78 -3.44 1.36", "Hf 0.00 3.91 0.09", "S 3.65 -0.34 1.53", "S -3.65 -0.34 1.53"]}, {"charge": -2, "method": "HSE06", "net_spin_μB": 0, "structure": "One N lies 0.11 Å outwards and 0.87 Å sideways from a site of S, with 1 N at 1.36 Å and 2 Hf at 2.10 Å. From it, that site's other neighbours are 1 Hf at 3.32 Å. One N lies 0.54 Å inwards and 0.32 Å sideways from a site of S, with 1 N at 1.36 Å and 3 Hf at 1.96 and 2.17 (×2) Å. Of the host's atoms, these have drawn together: Hf–Hf from 3.65 to 3.25 Å.", "Bader_charges_e": ["N -0.81", "N -1.15"], "one_electron_levels_in_the_gap_eV": {"HSE06": ["0.55: filled, 54% on N, 24% on Hf, 22% on S"], "r²SCAN+rVV10 with spin–orbit coupling": ["0.50 (×2): filled"]}, "charge_correction_eV": 1.92, "nearest_atoms": ["N 0.51 -0.30 1.59", "N -0.51 0.30 0.92", "Hf -1.93 1.11 -0.16", "Hf -0.22 -1.75 0.26", "Hf 1.40 1.06 0.26", "S 1.66 -3.10 1.54", "S 3.51 0.11 1.54", "S -0.15 2.30 -1.49", "S -2.07 -1.02 -1.49", "S 1.58 -0.91 -1.38", "S -2.10 3.28 1.35", "S -3.89 0.18 1.35", "Hf 3.34 -1.93 0.09", "S 1.53 3.32 1.53", "S -2.11 -2.99 1.53"]}], "lowest_neutral_shapes_of_the_search": [{"method": "r²SCAN+rVV10, roughly, in the small cell", "above_the_lowest_eV": 0.0, "net_spin_μB": 2, "structure": "One N lies 0.12 Å outwards and 0.75 Å sideways from a site of S, with 1 N at 1.23 Å and 2 Hf at 2.35 Å. From it, that site's other neighbours are 1 Hf at 3.33 Å. One N lies 0.45 Å inwards and 0.33 Å sideways from a site of S, with 1 N at 1.23 Å and 3 Hf at 2.11 and 2.44 (×2) Å."}, {"method": "r²SCAN+rVV10, roughly, in the small cell", "above_the_lowest_eV": 0.04, "net_spin_μB": 0, "structure": "One N lies 0.12 Å inwards and 0.75 Å sideways from a site of S, with 1 N at 1.22 Å and 2 Hf at 2.18 and 2.30 Å. From it, that site's other neighbours are 1 Hf at 3.28 Å. One N lies 0.42 Å inwards and 0.44 Å sideways from a site of S, with 1 N at 1.22 Å and 3 Hf at 2.11, 2.27 and 2.78 Å."}, {"method": "r²SCAN+rVV10, roughly, in the small cell", "above_the_lowest_eV": 0.09, "net_spin_μB": 0, "structure": "One N lies 0.33 Å inwards and 0.36 Å sideways from a site of S, with 1 N at 1.20 Å and 3 Hf at 2.12, 2.27 and 2.88 Å. One N lies 0.32 Å outwards and 0.69 Å sideways from a site of S, with 1 N at 1.20 Å and 1 Hf at 2.23 Å."}], "run_times": ["r²SCAN+rVV10 single point in our DFT code (36 atoms): 14 s on 4 vCPUs (AMD EPYC).", "r²SCAN+rVV10 rough relaxations of the search, up to eight in turn, in our DFT code, 16 runs (37 atoms): 74 to 806 s each on 4 vCPUs (AMD EPYC 9755).", "relaxations with a learned potential, and not DFT (37 atoms): 8 s on one shared H100.", "r²SCAN+rVV10 single point in our DFT code, 7 runs (108 to 109 atoms): 45 to 229 s each on 16 vCPUs (AMD EPYC, AMD EPYC 9755).", "r²SCAN+rVV10 relaxation in our DFT code, 12 runs (109 atoms): 198 to 550 s each on 16 vCPUs (AMD EPYC 9755, AMD EPYC 9845).", "HSE06 single point in our DFT code (108 atoms): 14 s on one H200.", "HSE06 relaxation in our DFT code, 16 runs (109 atoms): 16 to 41 s each on one H100.", "HSE06 search for a lower electronic state in our DFT code, 6 runs (109 atoms): 47 to 82 s each on one H100.", "r²SCAN+rVV10 search for a lower electronic state in our DFT code, 8 runs (109 atoms): 462 to 3,016 s each on 16 vCPUs (AMD EPYC 9755, Intel Xeon 6975P-C, Intel Xeon Platinum 8488C).", "screened hybrid single point in our DFT code (108 atoms): 819 s on 16 vCPUs (AMD EPYC).", "screened hybrid single point with a search for a lower electronic state in our DFT code, 5 runs (109 atoms): 61 to 144 s each on one H100.", "rev-vdW-DF2 single point in our DFT code (108 atoms): 36 s on 16 vCPUs (AMD EPYC).", "rev-vdW-DF2 relaxation with a search for a lower electronic state in our DFT code, 5 runs (109 atoms): 148 to 549 s each on 16 vCPUs (AMD EPYC 9755, Intel Xeon 6975P-C).", "r²SCAN+rVV10 spin–orbit single point in our DFT code (108 atoms): 107 s on 32 vCPUs (AMD EPYC).", "r²SCAN+rVV10 spin–orbit single point with a search for a lower electronic state in our DFT code, 5 runs (109 atoms): 25 to 66 s each on one H100."]}